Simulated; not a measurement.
{"formula": "Na3USn2Te6", "space_group": "C2/m", "property": "effective masses", "method": {"name": "r²SCAN+rVV10 without spin–orbit coupling or phonons, as the bare bands' conductivity masses, averaged over each edge's carriers at 300 K", "program": "The DFT code and BoltzTraP2 26.3.1"}, "notes": ["A carrier's mass is the harmonic mean over directions.", "The distance to the next band is the least at one k-point, among the states within 0.1 eV of the edge.", "The moments are held in their order, which a real crystal may have lost at 300 K. Another order, even of nearly the same energy, can halve or double a heavy mass.", "In reality an actinide's 5f bands are much changed by spin–orbit coupling and by correlation, which are left out, so the figures for any edge that is made of them are only a rough guide.", "The remaining notes are on the crystal's structure and ground state.", "A partly filled 5f shell has several states in r²SCAN, and a calculation can end in one that is up to 0.1 eV per atom above the lowest, with another gap and another ranking of the magnetic orders.", "The ground state's moments on uranium are the spins alone, without the orbital moments that spin–orbit coupling brings. The real moments on uranium, and their order, may be quite different, or they may vanish.", "r²SCAN+rVV10 can choose the wrong magnetic order, or give one to a crystal that really has none."], "caution": "Some of these results are doubtful; see the notes after them.", "structure": {"cell": {"a": 7.804, "b": 13.53, "c": 7.691, "beta": 109.81}, "sites": [["Na", "2a", 0, 0, 0], ["Na", "4g", 0, 0.3264, 0], ["U", "2d", 0, 0.5, 0.5], ["Sn", "4h", 0, 0.1652, 0.5], ["Te", "4i", 0.2597, 0, 0.734], ["Te", "8j", 0.2372, 0.3403, 0.7337]], "relaxed_in": "r²SCAN+rVV10", "starting_structure": "a calculated one from the Alexandria database"}, "values": {"electron_mass_mₑ": 4.1, "electron_masses_by_direction_mₑ": {"along a": 2.8, "along b": 2.9, "normal to the ab plane": 39}, "electron_density_of_states_mass_mₑ": 5.0, "effective_density_of_conduction_states_at_300_K_per_cm3": 2.8e+20, "distance_to_the_next_conduction_band_of_its_spin_eV": 0.01, "hole_mass_mₑ": 0.83, "hole_masses_by_direction_mₑ": {"along a": 0.54, "along b": 0.66, "normal to the ab plane": 4.2}, "hole_density_of_states_mass_mₑ": 1.7, "effective_density_of_valence_states_at_300_K_per_cm3": 5.6e+19, "distance_to_the_next_valence_band_of_its_spin_eV": 0.02}, "ground_state": {"method": "r²SCAN+rVV10", "program": "dft", "energy_above_hull_meV_per_atom": 9, "magnetic_order": "antiferromagnetic"}, "notes_on_the_results": {"notes": ["HSE06 leaves no gap, so the real crystal may be a semimetal without these band edges.", "The magnetic cell is twice as large as the crystal's primitive cell. That folds the bands, so the next band can be the same one, brought from another wavevector.", "The remaining notes are on the crystal's structure and ground state.", "The ground state's band edges weren't searched for again with spin–orbit coupling, so its gap with that may be too wide.", "In r²SCAN+rVV10, a gap as narrow as this crystal's is often half the real one, or less."], "on_the_method": {"known_error": "We have no test on magnets or on bands as narrow as its electrons', whose masses depend strongly on the functional, and whose real carriers often hop as small polarons."}}, "run_times": {"this_property": ["r²SCAN+rVV10 single point with band energies, 7 runs (24 atoms, 75 k-points, spin-polarised): from 64 s (bands at 2 k-points) to 7.2 min (bands at 261 k-points) on 16 vCPUs, summing to 27 min.", "BoltzTraP2, band interpolation and Boltzmann transport (24 atoms, 12 bands, 544 irreducible k-points): 15 s on 4 vCPUs (AMD EPYC).", "Together these used 7.1 vCPU-hours."]}}